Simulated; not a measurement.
{"formula": "YNi2Si", "space_group": "Pnma", "property": "dilute substitutional solute", "of": {"solute": "B", "on_the_site_of": "Si"}, "method": {"name": "r²SCAN supercell, relaxed in a fixed cell and corrected for its strain", "program": "dft", "known_error": "In pure non-magnetic metals, plain r²SCAN missed 22 measured heats of solution by 0.13 eV on average and up to 0.5, 32 changes of volume by 0.6 Å³ and up to 3.8, with transition metals' the worst, and 18 bindings with a vacancy by 0.07 eV and up to 0.2, and all three heats at saturation were 0.3 to 0.7 eV too high; no compound was checked."}, "notes": ["One atom of B took the place of one of Si in a supercell of 64 atoms that repeats every 10.8 Å, and the atoms were relaxed in the fixed cell."], "caution": "The crystal's structure or ground state is in some doubt; see the notes after the results.", "structure": {"cell": {"a": 7.042, "b": 6.312, "c": 5.413}, "sites": [["Y", "4c", 0.0319, 0.25, 0.1514], ["Ni", "8d", 0.1687, 0.058, 0.5894], ["Si", "4c", 0.3747, 0.25, 0.8484]], "relaxed_in": "r²SCAN", "starting_structure": "a calculated one from the Materials Cloud three-dimensional crystals database, as copied in the data set Massive Atomic Diversity"}, "values": {"replaces": "Si", "heat_of_solution_from_its_element_eV": 0.03, "chemical_potential_of_the_replaced_atom_for_that_heat_from_its_element_eV": -1.57, "heat_of_solution_at_saturation_eV": 0.88, "change_of_volume_Å3_per_solute_atom": -8.4}, "ground_state": {"method": "r²SCAN", "program": "dft", "energy_above_hull_meV_per_atom": 1, "magnetic_order": "none"}, "notes_on_the_results": {"notes": ["Its heat of solution on Si is 0.03 eV, counted from α-rhombohedral B (space group R-3m). That is for the growth of the host that favours the solute most, with a chemical potential, counted from the element at 0 K, of −1.57 eV for Si, in equilibrium with solid YNi₄Si from the Materials Project, solid Y₃Ni₆Si₂ from the Materials Project and solid YNiSi (structure by analogy). At saturation the heat on Si is 0.88 eV, with chemical potentials, counted from the elements at 0 K, of −0.85 eV for B and −1.57 eV for Si, in equilibrium with solid YNi₄Si from the Materials Project, solid Y₃Ni₆Si₂ from the Materials Project, solid YNiSi (structure by analogy) and solid YNi₂B₂ from the Materials Project. That heat depends on how stable solid YNiSi really is, for which only a predicted structure was used. The higher the heat at saturation, the less dissolves there. The other elements' sites weren't calculated, and may be cheaper.", "Relaxing moves the nearest atoms: 6 Ni by 0.06 to 0.19 Å inwards. The B ends 0.12 Å off the site, and as nearest neighbours has 6 Ni at 2.16 to 2.39 Å. By the cell's stress and the host's bulk modulus, each atom of B would shrink the crystal by 8.4 Å³, or 56% of a mean atom's volume. For the fixed cell's strain, 0.02 eV has been taken off its energy there. The solute is set against the supercell relaxed without it, which lies 0.06 eV under the undistorted crystal. This state has no moments, and no run started with one on the solute.", "No site between the atoms was calculated, and B usually prefers one in a metal. The cell was relaxed again after the B had been pushed 0.3 Å off its place, so that no symmetry could hold it. That lowered the cell's energy by 0.04 eV for the lone B on Si, and the results above are for that form. A lower form may still have been missed. Zero-point motion and the entropy of vibrations are left out.", "The remaining notes are on the crystal's structure and ground state.", "Learned potentials relaxed some other structures of this formula and put them higher, and DFT didn't calculate them, so one may still be lower."]}, "run_times": {"this_property": ["Choice of a supercell: 2 s on 16 vCPUs (AMD EPYC).", "r²SCAN single point, 8 runs: from 11 s (16 atoms, 576 k-points) to 5.2 min (64 atoms, 144 k-points) on 16 vCPUs (AMD EPYC), summing to 17 min.", "r²SCAN relaxation in a fixed cell, 4 runs (64 atoms, 3×3×3 k-mesh): from 67 s (4 steps) to 2.5 min (7 steps) on 16 vCPUs (AMD EPYC), summing to 7.0 min.", "Together these used 6.5 vCPU-hours.", "Its runs, timed or not, include those on the perfect crystal, but not any shared ones behind its elements' energies and its competing phases."]}}